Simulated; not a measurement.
{"formula": "SrPtAl3", "space_group": "Pnma", "property": "electric field gradients and quadrupole couplings", "method": {"name": "r²SCAN", "program": "dft", "known_error": "These runs use's own PAW data, which differ from the ground state's."}, "notes": ["The gradients are for atoms at rest. Vzz is the tensor's principal value of largest size. A coupling is the size of eQVzz/h, for the isotope's tabulated quadrupole moment Q (Stone, IAEA, INDC(NDS)-0833, 2021). A site's number counts its element's sites in the structure's order.", "Spin–orbit coupling is left out, which can move the gradients at and beside Pt. In our tests it moved some heavy elements' by next to nothing, and Bi's in Bi₂Se₃ by over half.", "We haven't compared a gradient at Pt with measurement, so the known error doesn't cover it."], "caution": "Some of these results are doubtful; see the notes after them.", "structure": {"cell": {"a": 8.434, "b": 4.283, "c": 11.324}, "sites": [["Sr", "4c", 0.181, 0.25, 0.0097], ["Pt", "4c", 0.1082, 0.25, 0.3583], ["Al", "4c", 0.0544, 0.25, 0.5844], ["Al", "4c", 0.3529, 0.25, 0.7261], ["Al", "4c", 0.3812, 0.25, 0.275]], "relaxed_in": "r²SCAN", "starting_structure": "a calculated one from the Alexandria database"}, "values": {"sites": {"Sr": {"Vzz_1e21_V_per_m2": 5.3, "asymmetry": 0.35, "isotope": "87Sr", "quadrupole_coupling_size_MHz": 39.1, "highest_NQR_line_MHz": 6.45}, "Pt": {"Vzz_1e21_V_per_m2": -7.93, "asymmetry": 0.64, "Vzz_axis": "along b"}, "Al1": {"Vzz_1e21_V_per_m2": 1.56, "asymmetry": 0.67, "isotope": "27Al", "quadrupole_coupling_size_MHz": 5.51, "highest_NQR_line_MHz": 1.54}, "Al2": {"Vzz_1e21_V_per_m2": 1.88, "asymmetry": 0.44, "isotope": "27Al", "quadrupole_coupling_size_MHz": 6.67, "highest_NQR_line_MHz": 1.93}, "Al3": {"Vzz_1e21_V_per_m2": -5.43, "asymmetry": 0.09, "isotope": "27Al", "quadrupole_coupling_size_MHz": 19.2, "highest_NQR_line_MHz": 5.76}}}, "ground_state": {"method": "r²SCAN", "program": "dft", "energy_above_hull_meV_per_atom": 76, "magnetic_order": "none"}, "notes_on_the_results": {"notes": ["By Löwdin's projections in the DFT code, Pt's d orbitals hold 9.00 electrons, and dxy + dx²−y² − (dxz + dyz)/2 − dz² is −0.01, with z along the axis of Vzz. These counts move charge from anions to cations, so they compare only between sites with like neighbours, and to about 0.03 electron. A positive imbalance makes Vzz more positive, but uneven p orbitals, which aren't counted, often outweigh it.", "The gradient at Pt is what is left of large parts that cancel.", "At Sr, Al1, Al2 and Al3, a coarser mesh of k-points may change the gradient by up to a quarter, or by 0.04 × 10²¹ V/m² where it is small.", "The remaining notes are on the crystal's structure and ground state.", "Another structure of this formula, one from OQMD in space group I4mm, lies 10 meV per atom below the crystal."]}, "run_times": {"this_property": ["r²SCAN single point with electric field gradients (20 atoms, 480 k-points): 1.9 min on 4 vCPUs (Intel Xeon).", "r²SCAN single point with electric field gradients on a coarser k-mesh as a check (20 atoms, 240 k-points): 88 s on 4 vCPUs (Intel Xeon).", "r²SCAN single point (20 atoms, 240 k-points): 20 s on 16 vCPUs (Intel Xeon).", "Together these used 19 vCPU-minutes."]}}